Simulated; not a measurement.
{"formula": "Ce2CrIrP2O2", "space_group": "P-4m2", "property": "magnetocrystalline anisotropy and orbital moments", "method": {"name": "r²SCAN with spin–orbit coupling, by second variation with a local stand-in for r²SCAN's exchange–correlation kernel in the spins' response", "program": "dft", "known_error": "Our tests hardly cover such a crystal, and so don't give its error."}, "notes": ["None of the figures below is given as a value, since its Ce has a 4f moment, which semilocal functionals spread into a band, so that in our tests on CeRh₃B₂ and CePd₂Al₃, of three such metals, PBE's easy direction was wrong.", "The finest k-mesh has 3,456 points, with 81 empty bands and a smearing of 0.1 eV.", "An element's sites are numbered as they come in the structure.", "The remaining notes are on the crystal's structure and ground state.", "r²SCAN leaves the 4f electron of trivalent Ce at the Fermi level, which can make an insulator a metal. A partly filled 4f shell has several states in r²SCAN, and a calculation can end in one that is up to 0.1 eV per atom above the lowest.", "r²SCAN can give a metal moments that are too large, or that the real one lacks, and can choose the wrong order."], "structure": {"cell": {"a": 3.933, "c": 8.377}, "sites": [["Ce", "2g", 0, 0.5, 0.3511], ["Cr", "1a", 0, 0, 0], ["Ir", "1b", 0.5, 0.5, 0], ["P", "2g", 0, 0.5, 0.8431], ["O", "1c", 0.5, 0.5, 0.5], ["O", "1d", 0, 0, 0.5]], "relaxed_in": "r²SCAN", "starting_structure": "a calculated one from the Open Quantum Materials Database"}, "values": {"anisotropy_constant_MJ_per_m3": null}, "ground_state": {"method": "r²SCAN", "program": "dft", "energy_above_hull_meV_per_atom": 0, "magnetic_order": "ferromagnetic"}, "notes_on_the_results": {"notes": ["Spin–orbit coupling is added to the collinear state by second variation. In r²SCAN the spin moments within atomic spheres are Ce 0.61, Cr 2.45, Ir −0.12, P −0.10, O2 −0.03 μB. The net spin moment gives μ₀M = 0.33 T. The magnetic atoms are taken to be those of Ce and Cr.", "The easy axis comes out as c. Spins at right angles to it, along [110], cost 0.265 meV per magnetic atom more, so K = 0.98 MJ/m³, to within about 0.36 from the k-points and their smearing.", "Orbital moments within atomic spheres, in second variation, with the spins along c and then along [110], and positive where parallel to the atom's spin: Ce −0.259 and −0.234; Cr 0.033 and 0.037; Ir 0.043 and −0.003; P 0.003 and 0.004 μB."]}, "run_times": {"this_property": ["r²SCAN single point with force-theorem magnetic anisotropy (8 atoms, 432 k-points, spin-polarised): 6.8 min on 4 vCPUs (Intel Xeon).", "r²SCAN single point with force-theorem magnetic anisotropy (8 atoms, 432 k-points, 3,456-point k-mesh for the non-self-consistent bands, spin-polarised): 3.6 min on 16 vCPUs (Intel Xeon).", "pymatgen, Ewald sums of magnetic dipoles: 1 s on 4 vCPUs (AMD EPYC).", "Together these used 86 vCPU-minutes."]}}